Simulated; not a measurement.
{"formula": "Y4MgCr3O12", "space_group": "P-1", "property": "effective masses", "method": {"name": "r²SCAN+U without spin–orbit coupling or phonons, as the bare bands' conductivity masses, averaged over each edge's carriers at 300 K", "program": "The DFT code and BoltzTraP2 26.3.1"}, "notes": ["A carrier's mass is the harmonic mean over directions.", "The distance to the next band is the least at one k-point, among the states within 0.1 eV of the edge.", "A density-of-states mass is that of one band with both spins which would hold as many carriers.", "The moments are held in their order, which a real crystal may have lost at 300 K. Another order, even of nearly the same energy, can halve or double a heavy mass.", "These masses can depend strongly on the U, and with the same U two codes differed by a quarter in one of our tests. Real carriers in such a crystal may hop as small polarons, which are left out.", "Coordinates of k are in the reciprocal axes of the conventional cell.", "The remaining notes are on the crystal's structure and ground state.", "In our tests on oxides, the gap in r²SCAN with a U missed measured ones by 0.5 eV on average, and was about as often too wide as too narrow.", "r²SCAN+U can choose the wrong magnetic order, or give one to a crystal that really has none."], "caution": "Some of these results are doubtful; see the notes after them.", "values": {"electron_mass_mₑ": 3.4, "electron_masses_by_direction_mₑ": {"at 3° from b": 1.5, "at 5° from the normal to the bc plane": 5.5, "at 5° from c": 39}, "electron_density_of_states_mass_mₑ": 2.9, "effective_density_of_conduction_states_at_300_K_per_cm3": 1.2e+20, "conduction_bottom_at": "zone-boundary point k = (0, 0, 0.5)", "distance_to_the_next_conduction_band_of_its_spin_eV": 2.61, "distance_to_the_conduction_bottom_of_the_other_spin_eV": 1.57, "hole_mass_mₑ": 6.9, "hole_masses_by_direction_mₑ": {"at 12° from [110]": 4.8, "at 9° from [1−10]": 5.4, "at 3° from the normal to the ab plane": 25}, "hole_density_of_states_mass_mₑ": 4.6, "effective_density_of_valence_states_at_300_K_per_cm3": 2.5e+20, "valence_top_at": "zone-boundary point k = (0.5, −0.5, 0)", "distance_to_the_next_valence_band_of_its_spin_eV": 0.02, "distance_to_the_valence_top_of_the_other_spin_eV": 0.1}, "structure": {"cell": {"a": 5.24, "b": 5.526, "c": 7.577, "alpha": 90.12, "beta": 90.12, "gamma": 90.16}, "sites": [["Y", "2i", 0.0182, 0.43, 0.749], ["Y", "2i", 0.4871, 0.9353, 0.7478], ["Mg", "1a", 0, 0, 0], ["Cr", "1b", 0, 0, 0.5], ["Cr", "1e", 0.5, 0.5, 0], ["Cr", "1h", 0.5, 0.5, 0.5], ["O", "2i", 0.1045, 0.9627, 0.253], ["O", "2i", 0.1939, 0.6968, 0.5553], ["O", "2i", 0.2066, 0.6843, 0.9479], ["O", "2i", 0.3083, 0.1983, 0.5537], ["O", "2i", 0.3197, 0.209, 0.9453], ["O", "2i", 0.3925, 0.4625, 0.2487]], "relaxed_in": "r²SCAN+U (U = 1 eV on Cr)", "starting_structure": "a guess, made by putting other elements into another crystal's structure, and relaxing or resizing it with learned potentials"}, "ground_state": {"method": "r²SCAN+U", "program": "dft", "energy_above_hull_meV_per_atom": 5, "magnetic_order": "ferrimagnetic"}, "notes_on_the_results": {"notes": ["The gap of these bands, 0.23 eV, is well under HSE06's, 1.67, but HSE06 can overstate the gaps of such compounds, so either may be the nearer.", "The real crystal may be a metal, without these band edges."], "on_the_method": {"known_error": "We have no test on magnets or on bands as narrow as its electrons' and holes', whose masses depend strongly on the functional and the U, and whose real carriers often hop as small polarons."}}, "run_times": {"this_property": ["r²SCAN+U single point with band energies, 5 runs (20 atoms, 400 k-points, spin-polarised): from 73 s (bands at 294 k-points) to 1.7 min (bands at 122 k-points) on 16 vCPUs (AMD EPYC), summing to 6.9 min.", "BoltzTraP2, band interpolation and Boltzmann transport (20 atoms, 7 bands, 642 irreducible k-points): 9 s on 4 vCPUs (AMD EPYC).", "Together these used 1.8 vCPU-hours."]}}